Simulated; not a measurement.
{"formula": "CdGa4Sb4S", "space_group": "R3m", "property": "a calculation that gave no result", "of": {"calculation": "a switching path"}, "method": {"name": "a switching path, for the crystal as relaxed in r²SCAN+rVV10", "program": "The DFT code for the ground state"}, "notes": ["The remaining notes are on the crystal's structure and ground state.", "The ground state's two gaps alone don't show whether spin–orbit coupling has inverted the bands.", "With spin–orbit coupling a gap in r²SCAN+rVV10 is usually too narrow, unless the bands are inverted, so it needn't be nearer the real one than the gap without."], "caution": "The crystal's structure or ground state is in some doubt; see the notes after the results.", "structure": {"cell": {"a": 4.289, "c": 52.38}, "sites": [["Cd", "3a", 0, 0, 0], ["Ga", "3a", 0, 0, 0.1961], ["Ga", "3a", 0, 0, 0.3946], ["Ga", "3a", 0, 0, 0.5969], ["Ga", "3a", 0, 0, 0.7952], ["Sb", "3a", 0, 0, 0.1455], ["Sb", "3a", 0, 0, 0.5463], ["Sb", "3a", 0, 0, 0.7446], ["Sb", "3a", 0, 0, 0.9471], ["S", "3a", 0, 0, 0.3504]], "relaxed_in": "r²SCAN+rVV10", "starting_structure": "a calculated one, made by putting other elements into a structure from the Materials Project or the Crystallography Open Database and relaxing it with the learned potential PET-OMat"}, "ground_state": {"method": "r²SCAN+rVV10", "program": "dft", "energy_above_hull_meV_per_atom": 8, "magnetic_order": "none"}, "notes_on_the_results": {"notes": ["The polarisation would be the change from a reference, a non-polar structure halfway to the reversed crystal, and each one that DFT was given couldn't be relaxed, or changed too far as it relaxed. The search found only far references, which take a large shear, or a shift of over 1.2 Å for some atom or 0.56 Å as a root mean square. A real crystal may well not switch by so long a route.", "The remaining notes are on the crystal's structure and ground state.", "In r²SCAN+rVV10, a gap as narrow as this crystal's is often half the real one, or less."]}, "run_times": {"this_calculation": ["r²SCAN+rVV10 relaxation, 2 runs (10 atoms): 13 s (144 k-points, 6 steps) and 47 s (100 k-points, 28 steps) on 16 vCPUs (AMD EPYC).", "r²SCAN+rVV10 single point (10 atoms, 384 k-points): 14 s on 16 vCPUs (AMD EPYC).", "Together these used 20 vCPU-minutes."]}}